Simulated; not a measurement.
{"formula": "Na3US4", "space_group": "P2/c", "property": "refractive index and optical absorption", "method": {"name": "r²SCAN by independent particles, moved to HSE06's gap, without excitons, local fields, phonons or spin–orbit coupling", "program": "dft", "known_error": "We have no test on magnets, and in our tests on 54 other crystals with direct gaps over 1.2 eV, it missed the refractive index measured below the gap by 3% on average."}, "notes": ["Spin–orbit coupling, which is left out, splits a partly filled f shell, and may change the gap and this spectrum markedly.", "The onsets share the error of HSE06's gap. We have no test on such magnets, and in our tests on four magnetic dioxides of actinides HSE06 missed the measured gap by 0.3 eV on average.", "The remaining notes are on the crystal's structure and ground state.", "A partly filled 5f shell has several states in r²SCAN, and a calculation can end in one that is up to 0.1 eV per atom above the lowest, with another gap and another ranking of the magnetic orders.", "The ground state's moments on uranium are the spins alone, without the orbital moments that spin–orbit coupling brings. The real moments on uranium, and their order, may be quite different, or they may vanish.", "r²SCAN puts the filled 5f levels of uranium too high and the empty ones too low, so the real gap may be much wider than r²SCAN's.", "With spin–orbit coupling a gap in r²SCAN is usually too narrow, so it needn't be nearer the real one than the gap without.", "r²SCAN can choose the wrong magnetic order, or give one to a crystal that really has none."], "caution": "Some of these results are doubtful; see the notes after them.", "values": {"refractive_index_at_long_wavelengths": 2.21, "electronic_permittivity": 4.87, "refractive_index_at_589_nm": 2.35, "refractive_index_at_589_nm_by_polarisation": {"along a": 2.24, "along b": 2.37, "perpendicular to the ab plane": 2.42}, "birefringence_at_long_wavelengths": 0.138, "birefringence_at_589_nm": 0.182, "abbe_number": null, "onset_of_direct_absorption_at_1_per_μm_eV": 3.02, "onset_above_band_gap_eV": 0.49, "onset_of_direct_absorption_at_10_per_μm_eV": 3.33, "direct_absorption_at_589_nm_per_μm": 0, "efficiency_of_an_ideal_solar_cell_0.5_μm_thick_by_direct_absorption_percent": 4.5}, "structure": {"cell": {"a": 6.974, "b": 8.058, "c": 6.914, "beta": 110.09}, "sites": [["Na", "2e", 0, 0.1101, 0.25], ["Na", "2e", 0, 0.6305, 0.25], ["Na", "2f", 0.5, 0.8805, 0.25], ["U", "2f", 0.5, 0.3642, 0.25], ["S", "4g", 0.2621, 0.1463, 0.0243], ["S", "4g", 0.2816, 0.3938, 0.4987]], "relaxed_in": "r²SCAN", "starting_structure": "a calculated one from the Alexandria database"}, "ground_state": {"method": "r²SCAN", "program": "dft", "energy_above_hull_meV_per_atom": 0, "magnetic_order": "antiferromagnetic"}, "notes_on_the_results": {"notes": ["Every transition is moved up by 1.30 eV, which makes the least direct gap 2.56 eV, as in HSE06. The band gap in HSE06 is 2.52 eV, and without phonons nothing is absorbed between the two.", "The transition across r²SCAN's least direct gap is forbidden or nearly so: its Kane energy 2|p|²/m is under 0.01 eV. The first transition at that point whose mean Kane energy is 1 eV or more lies 2.39 eV higher.", "Direct absorption that is under 1 per μm, but can still matter in a thick piece, begins at the least direct gap of 2.56 eV.", "Some polarisation reaches 1 per μm at 2.77 eV, but from 2.83 to 3.00 eV none does, and only at 3.09 eV do they all. The first polarisation lies at 14° from c and the last at 26° from c, 12° apart. In between, the strongest absorption falls back to 0.01 per μm, at 2.95 eV.", "Up to 10 eV, the mean ε₂, smoothed by 0.1 eV, has peaks of 4.8 at 3.8 eV, 4.1 at 5.5 eV and 5.2 at 6.7 eV.", "The mean index rises by 0.1372 from 656 to 486 nm, for an Abbe number of 9.8, which doesn't count, since the crystal absorbs at or near those wavelengths.", "Sunlight (AM1.5G) offers 5.9 mA/cm² above the band gap of 2.52 eV, of which a film 500 nm thick on a mirror, with no reflection at its front, absorbs 2.2. With only the radiative loss of a perfect absorber with that gap, a film's efficiency would be 4.5%. That is as uncertain as the absorption near the edge.", "The shift exceeds the gap that it corrects, so the strength of the absorption near the edge is uncertain. Where that absorption is strong, the index is uncertain too, even at long wavelengths. In a magnet one shift for all transitions is crude, and those within an ion's own shell, which colour many such crystals, are missing. With uranium, spin–orbit coupling could lower the edge by anything from almost nothing to about 1.2 eV, and no value from this spectrum is corrected for that. If p, d or f levels of uranium form a band edge, spin–orbit coupling mixes them, which can brighten a weak or forbidden transition, though not one that parity forbids, and can shrink the spread between polarisations. r²SCAN misplaces the f levels of uranium, so the transitions from or to them are unreliable.", "A weaker band lies below the main absorption, and the onset at 1 per μm may be either's."]}, "run_times": {"this_property": ["HSE06 single point with band energies, 2 runs (32 atoms, 12 k-points, bands at 3 k-points, spin-polarised): 9.3 to 10 min each on 32 vCPUs (Intel Xeon).", "PBEsol+U single point, 2 runs (32 atoms, 9 k-points, spin-polarised): 32 to 54 s each on 4 vCPUs (Intel Xeon).", "PBEsol+U search for the lowest filling of the orbitals (32 atoms, 9 k-points, spin-polarised, light settings): 50 s on 4 vCPUs (Intel Xeon).", "r²SCAN single point with independent-particle optics, 2 runs (32 atoms, 63 k-points, spin-polarised): 52 s (1 k-point for the optics, 94 empty bands) and 75 min (183 empty bands, k·p interpolation between the k-points) on 16 vCPUs (Intel Xeon).", "Together these used 31 vCPU-hours."]}}